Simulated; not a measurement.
{"formula": "LaAgSb2", "space_group": "P4/nmm", "property": "the thermal expansion, the Grüneisen parameter, and the volume and bulk modulus when warm", "method": {"name": "quasi-harmonic phonons, starting from the crystal as relaxed in r²SCAN+rVV10", "program": "The DFT code; the learned potential PET-MAD; the learned potential PET-OMat", "settings": {"functional": "PBEsol", "axes": false}, "run_in": "PBEsol", "by_quantity": ["bulk modulus: PBEsol, Reuss's bound at 300 K, on the crystal relaxed again in that", "Grüneisen parameter: PBEsol, quasi-harmonic to first order, at 300 K, on the crystal relaxed again in that", "heat capacity: PBEsol, quasi-harmonic to first order, at constant pressure, with the electrons' part, if any, at 300 K, on the crystal relaxed again in that", "linear thermal expansion: PBEsol, quasi-harmonic to first order, at 300 K, on the crystal relaxed again in that; a mean over directions", "mean linear thermal expansion: PBEsol, quasi-harmonic to first order, on the crystal relaxed again in that; a mean over directions"], "in_general": "Phonons at a few wavevectors are calculated with the crystal pulled and pushed, after relaxing it in the chosen functional. Grüneisen's relation gives the expansion, at the volume of 0 K. Further anharmonicity and magnetic disorder are left out. For 50 simple crystals at 300 K, PBEsol and r²SCAN were typically 5–10% off measurement, and one time in ten a quarter off (Adachi, 2009; Corruccini and Gniewek, 1961; others). The DFT code gives the forces and stresses. Our own scripts take the compliance and the phonons by finite differences, and sum over the modes. Learned potentials, on structures that they relaxed, usually guide the choice of wavevectors and swelling.", "caveats": ["Learned potentials only chose its wavevectors and screened its stability.", "Here the full approximation takes each frequency as a straight line in the strain. In our test on seven cubic crystals, a fifth to a third of its rise over the first-order value came from that simplification.", "This first-order formula was chosen here over the full quasi-harmonic one because it matched measured expansions better, and this crystal may have been among those compared."]}, "notes": ["In DFT the crystal is stable at the wavevectors that were calculated, near the volume that zero-point motion gives it, and hasn't been tested elsewhere. The electrons are smeared by 0.25 eV, which can hide an instability that comes from states near the Fermi level. The crystal is stable throughout the zone in the learned potentials PET-MAD and PET-OMat, on structures that the potentials relaxed and DFT didn't. Left out are defects, melting and other changes of phase, and any anharmonicity beyond the modes' shift with strain."], "values": {"mean_linear_thermal_expansion_at_300_K_by_PBEsol_in_10⁻⁶/K": 13.7, "mean_linear_thermal_expansion_from_300_to_1000_K_by_PBEsol_in_10⁻⁶/K": 14.0, "mean_Grüneisen_parameter_at_300_K_by_PBEsol": 1.76, "thermal_pressure_coefficient_at_300_K_by_PBEsol_in_MPa/K": 2.81, "Reuss_bulk_modulus_at_300_K_by_PBEsol_in_GPa": "65.6 (and 69.0 at 0 K without vibrations)", "heat_capacity_at_constant_pressure_at_300_K_by_PBEsol_in_J/(K·mol_of_atoms)": 25.1, "volume_at_300_K_with_vibrations_by_PBEsol_in_Å³_per_atom": "25.86 (and 25.53 without them)", "mean_linear_thermal_expansion_at_300_K_in_the_full_quasi-harmonic_approximation_by_PBEsol_in_10⁻⁶/K": 14.9, "share_of_the_positive_part_of_the_expansion_at_300_K_that_modes_with_a_negative_Grüneisen_parameter_cancel_by_PBEsol_in_%": 0}, "structure": {"origin_choice": 2, "cell": {"a": 4.388, "c": 10.976}, "sites": [["La", "2c", 0.25, 0.25, 0.2612], ["Ag", "2a", 0.75, 0.25, 0], ["Sb", "2b", 0.75, 0.25, 0.5], ["Sb", "2c", 0.25, 0.25, 0.832]], "relaxed_in": "r²SCAN+rVV10", "starting_structure": "a calculated one from the Materials Project"}, "notes_on_the_results": {"notes": ["Thermal expansion, quasi-harmonic to first order, in the DFT code with PBEsol, after relaxing the crystal again in that method, to 25.53 Å³ per atom. The phonons are frozen waves at one special wavevector, in a supercell of 32 atoms, with the crystal pulled and pushed by up to 0.8%. The wavevectors were chosen by the learned potentials PET-MAD and PET-OMat, which give 16.5 and 19.7 × 10⁻⁶/K for the mean coefficient, on structures that the potentials relaxed and DFT didn't. In our tests such a set typically missed a denser one's mean coefficient by 1%, and one time in ten by 4%.", "At 300 K the mean linear coefficient is 13.7 × 10⁻⁶/K. The mean coefficient is 11.5 at 100 K, 13.4 at 200 K, 13.9 at 400 K, 14.0 at 500 K, 14.0 at 700 K and 14.1 at 1000 K, and averages 14.0 from 300 to 1000 K. By 1300 K its mean length has changed by over 1.7%, beyond which this first-order theory isn't trusted. At face value, and if the crystal stays solid, it gives 14.1 at 1300 K. The modes and the stiffness are kept as at 0 K, so a real crystal's coefficient usually rises further when hot.", "At 300 K the coefficient is the mean Grüneisen parameter, 1.76, times the heat capacity, 1.60 J/(K cm³), over three times the bulk modulus, 68.1 GPa by Reuss's bound, all at the volume that zero-point motion gives at 0 K. The first two multiply to the thermal pressure coefficient, by which the pressure rises at fixed volume: 2.81 MPa/K. The full quasi-harmonic approximation, which lets the crystal soften as it swells, gives 14.9 × 10⁻⁶/K, which is no surer. Here the full approximation takes each frequency as a straight line in the strain. In our test on seven cubic crystals, a fifth to a third of its rise over the first-order value came from that simplification.", "The lowest third of the modes, at 65 cm⁻¹ on average and with 52% of their kinetic energy on Sb, have a Grüneisen parameter of 1.70, and add 4.4 × 10⁻⁶/K to the mean coefficient. For the middle third (103 cm⁻¹, 42% on Sb) those are 1.77 and 4.6, and for the highest (140 cm⁻¹, 56% on Sb) 1.86 and 4.7. In our test, a finer set of wavevectors typically moved such a parameter by under 0.1, but by up to 0.4, and a frequency by up to 6%. No mode at these wavevectors has a negative Grüneisen parameter.", "Zero-point motion changes the static crystal's volume by +0.32%, and warming to 300 K by a further +0.98%, which makes 25.86 Å³ per atom. That takes the bulk modulus from the static crystal's 69.0 GPa to 65.6. The heat capacity at 300 K is 24.6 J/(K·mol of atoms) at constant volume, and 25.1 at constant pressure. Of each, 0.2 is the electrons'.", "The calculated modes' frequencies follow, in cm⁻¹ at the volume of 0 K, with each one's Grüneisen parameter under an even pressure in brackets. At q = (1/4, 1/4, 1/2): 47 (1.54), 47 (1.19), 55 (1.15), 58 (1.27), 74 (1.56), 75 (1.82), 80 (1.89), 87 (3.17), 89 (1.89), 92 (1.60), 95 (1.64), 100 (1.67), 110 (1.74), 112 (1.51), 114 (2.09), 117 (1.99), 122 (1.99), 128 (1.73), 134 (2.01), 135 (1.70), 140 (1.74), 152 (1.70), 153 (2.07), 155 (1.94). Here q is in the reciprocal axes of the conventional cell."], "on_the_method": {"caveats": ["The wavevectors were chosen by the learned potentials PET-MAD and PET-OMat, which give 16.5 and 19.7 × 10⁻⁶/K for the mean coefficient, on structures that the potentials relaxed and DFT didn't. In our tests such a set typically missed a denser one's mean coefficient by 1%, and one time in ten by 4%.", "For the middle third (103 cm⁻¹, 42% on Sb) those are 1.77 and 4.6, and for the highest (140 cm⁻¹, 56% on Sb) 1.86 and 4.7. In our test, a finer set of wavevectors typically moved such a parameter by under 0.1, but by up to 0.4, and a frequency by up to 6%."]}}, "run_times": {"this_calculation": ["PBEsol single point, 14 runs (8 atoms): from 5 s (64 k-points) to 33 s (432 k-points) on 4 vCPUs, summing to 3.1 min.", "PBEsol single point, 8 runs (32 atoms, 48 k-points): 33 s to 1.9 min each on 16 vCPUs, summing to 7.5 min.", "PBEsol relaxation (8 atoms, 196 k-points, 5 steps): 11 s on 4 vCPUs (AMD EPYC).", "The learned potential PET-MAD, relaxation, and quasi-harmonic phonons in supercells (8-atom unit cell): 2.2 min on 4 vCPUs (AMD EPYC).", "The learned potential PET-OMat, relaxation, and quasi-harmonic phonons in supercells (8-atom unit cell): 85 s on 4 vCPUs (AMD EPYC).", "Together these used 2.5 vCPU-hours."]}}